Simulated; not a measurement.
{"formula": "PbSe", "space_group": "Fm-3m", "property": "Pockels effect", "method": {"name": "the symmetry of the structure as r²SCAN+rVV10 relaxed it, within 0.03 Å", "program": "dft", "known_error": "It is exact for that structure, but the relaxation can lose a weak distortion, and can't find one that the starting structure's symmetry forbids."}, "notes": ["The values leave out spin–orbit coupling.", "The remaining notes are on the crystal's structure and ground state.", "Without spin–orbit coupling, the gap in r²SCAN+rVV10 of a compound of Pb, Bi or Po can be far wider than the real one, as it is in PbTe and Bi₂Te₃.", "With spin–orbit coupling a gap in r²SCAN+rVV10 is usually too narrow, so it needn't be nearer the real one than the gap without."], "caution": "The crystal's structure or ground state is in some doubt; see the notes after the results.", "structure": {"cell": {"a": 6.14}, "sites": [["Pb", "4a", 0, 0, 0], ["Se", "4b", 0.5, 0.5, 0.5]], "relaxed_in": "r²SCAN+rVV10", "starting_structure": "a guess, made by putting other elements into a known structure and scaling its cell"}, "values": {"largest_r_pm_per_V": 0.0, "largest_n3r_pm_per_V": 0.0, "largest_n3r_over_the_permittivity_along_the_field_pm_per_V": 0.0}, "ground_state": {"method": "r²SCAN+rVV10", "program": "dft", "energy_above_hull_meV_per_atom": 0, "magnetic_order": "none"}, "notes_on_the_results": {"notes": ["It is zero, since the crystal has an inversion centre.", "The remaining notes are on the crystal's structure and ground state.", "The crystal's relaxation began in space group R3m with 2 atoms in the primitive cell, and ended within 0.03 Å of the higher symmetry of space group Fm-3m.", "The crystal's strongest bonds, judged by their lengths, formed layers before its relaxation, and now form a three-dimensional network.", "An estimate puts this formula's other structure higher. It rests on a stored DFT result in the DFT code's r²SCAN+rVV10."]}}